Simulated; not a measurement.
{"formula": "CaRuVO6", "space_group": "P-31c", "property": "Mössbauer parameters", "of": {"nucleus": "99Ru"}, "method": {"name": "r²SCAN", "program": "dft", "known_error": "In our tests its isomer shifts missed 11 measured ones by 0.06 mm/s on average, of a range of 1.9."}, "notes": ["The parameters are for atoms at rest. Velocities are for the γ ray of 89.4 keV. The coupling is eQVzz, for the excited level's tabulated quadrupole moment Q of +231 mb (Stone, IAEA, INDC(NDS)-0833, 2021).", "The hyperfine field rests on the calculated magnetic order, leaves out its orbital and dipolar parts, which can be as large, and isn't given as a value. In our tests on two oxides, with parallel spins, it was 0.9 and 2.9 times the measured one.", "The isomer shift is against Ru metal, from the density at the nucleus by a straight line that is fitted to the measured shifts of 11 sites. Four of those are complex ions, which we calculated in salts of our own choice. We haven't compared this nucleus's calculated couplings with measured ones.", "The gradients are those of the magnetic state, whose order, uneven filling of the orbitals or slight distortion can give a site a gradient or an asymmetry that the structure's symmetry forbids.", "The gradient at Ru depends on how its open d shell is filled, which spin–orbit coupling, left out here, can change. In our tests on four salts of Fe with nearly degenerate d orbitals, the splittings were mostly 1.6 to 3 times too large.", "The remaining notes are on the crystal's structure and ground state.", "A non-collinear magnetic order, of which none was calculated, may be lower.", "r²SCAN can choose the wrong magnetic order, or give one to a crystal that really has none."], "caution": "The crystal's structure or ground state is in some doubt; see the notes after the results.", "structure": {"cell": {"a": 5.047, "c": 9.973}, "sites": [["Ca", "2b", 0, 0, 0], ["Ru", "2c", "1/3", "2/3", 0.25], ["V", "2d", "2/3", "1/3", 0.25], ["O", "12i", 0.0096, 0.3773, 0.6453]], "relaxed_in": "r²SCAN", "starting_structure": "a calculated one from the Alexandria database"}, "values": {"sites": {"Ru": {"isomer_shift_mm_per_s": 0.06, "quadrupole_coupling_mm_per_s": 0.11, "Vzz_1e21_V_per_m2": 1.46, "asymmetry": 0.16, "Vzz_axis": "along c", "contact_hyperfine_field_T": null}}}, "ground_state": {"method": "r²SCAN", "program": "dft", "energy_above_hull_meV_per_atom": 67, "magnetic_order": "antiferromagnetic"}, "notes_on_the_results": {"notes": ["At Ru the calculation gives a contact hyperfine field of size 48.1 T.", "By Löwdin's projections, Ru's d orbitals hold 5.93 electrons, and dxy + dx²−y² − (dxz + dyz)/2 − dz² is 0.00, with z along the axis of Vzz. These counts move charge from anions to cations, so they compare only between sites with like neighbours, and to about 0.03 electron. A positive imbalance makes Vzz more positive, but uneven p orbitals, which aren't counted, often outweigh it.", "The remaining notes are on the crystal's structure and ground state.", "Without a U, the gap in r²SCAN of a compound with moments on an open d shell can be several times too narrow.", "The ground state leaves out spin–orbit coupling, which is strong on Ru, and can change or remove the moments, and with them the order and any gap."]}, "run_times": {"this_property": ["r²SCAN single point with electric field gradients (36 atoms, 128 k-points, spin-polarised): 49 s on 16 vCPUs (AMD EPYC).", "r²SCAN single point (36 atoms, 128 k-points, spin-polarised): 57 s on 16 vCPUs (AMD EPYC).", "Together these used 28 vCPU-minutes."]}}